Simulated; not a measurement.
{"formula": "Na2Tl3OsO6", "space_group": "C2/m", "property": "Bader charges", "method": {"name": "r²SCAN, with Bader's analysis of the density", "program": "our DFT code", "known_error": "In our tests on over 100 crystals, our DFT code's and VASP's mean charges of an element differed by 0.01 e in the median, and by about 0.3 e at most, in perchlorates, where our DFT code's match a calculation with all the electrons."}, "notes": ["A Bader charge is not an oxidation state: in a salt it's usually smaller, and in an alloy it also counts how the atoms share the space.", "Our own script averages the atoms' charges, and gives any maximum of the density on a bond between two like atoms of a non-metal or metalloid to those atoms.", "Electrons between the atoms, as in an electride, count as an atom's unless the density has a maximum there.", "The values leave out spin–orbit coupling.", "The remaining notes are on the crystal's structure and ground state.", "Without a U, r²SCAN can turn an insulating oxide or halide with moments into a metal.", "The magnetic orders were compared without spin–orbit coupling, which is strong on Os, and can change which is lowest.", "r²SCAN can give a metal moments that are too large, or that the real one lacks, and can choose the wrong order."], "values": {"mean_charges_e": {"Na": 0.89, "Tl": 0.75, "Os": 2.63, "O": -1.11}, "mean_basin_volumes_Å3": {"Na": 8.6, "Tl": 23.8, "Os": 9.8, "O": 14.0}}, "structure": {"cell": {"a": 5.913, "b": 10.32, "c": 6.186, "beta": 105.23}, "sites": [["Na", "4g", 0, 0.1683, 0], ["Tl", "2c", 0, 0, 0.5], ["Tl", "4h", 0, 0.3309, 0.5], ["Os", "2b", 0, 0.5, 0], ["O", "4i", 0.3081, 0, 0.2146], ["O", "8j", 0.1915, 0.371, 0.1703]], "relaxed_in": "r²SCAN", "starting_structure": "a calculated one from the Alexandria database"}, "ground_state": {"method": "r²SCAN", "program": "our DFT code", "energy_above_hull_meV_per_atom": 13, "magnetic_order": "ferromagnetic"}, "run_times": {"this_property": ["Our DFT code, r²SCAN single point with Bader charges (12 atoms, 600 k-points, spin-polarised): 64 s on 16 vCPUs (Intel Xeon)."]}}